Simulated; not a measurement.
{"step": "Sc(cyclo[CCHCHCHCH])* → Sc* + cyclo[CCHCHCHCH]*", "covered_by": "N*, 12 in the cell, or 10.3 a nm²", "face": "Al₃Sc(111)", "about": "Part of a network of reactions for the thermal atomic layer deposition of Al3Sc on itself. The slab was cut from the crystal at rev-vdW-DF2's lattice (a = 4.094 Å), and is 7.3 Å thick, with its lowest 50% of atoms held and Al and Sc outermost. In rev-vdW-DF2 it had the lowest surface energy of 9 endings of 5 low-index faces that aren't polar, each in its smallest cell, at chemical potentials midway between those of the film's equilibria with its two neighbouring solids. In rev-vdW-DF2's tests of this slab with Cl, CO and an adatom, a finer k-mesh than the energies' moved an energy of adsorption by up to 0.03 eV (2.3%), a wider cell (where the site was the same) by 0.04 eV (2.8%), and more held layers by 0.11 eV (7.6%), where the percentages are of those energies' mean size.", "method": "Plane-wave PAW DFT in our DFT code. rev-vdW-DF2 made the structures and vibrations, from starts that learned potentials proposed, and r²SCAN+rVV10, optB88-vdW and RPBE are single points on those structures. optB88-vdW is close kin to rev-vdW-DF2, so their agreement shows little. RPBE has no dispersion, so it binds large fragments too weakly, to the slab and to each other. A star marks what is adsorbed. Energies are electronic, with no zero-point energy unless they say so. PET-MAD ran with D3 dispersion. The slab is Al48Sc16, with its lowest 32 atoms held, in a cell of 1.16 nm² by 25 Å, with a dipole correction. Its k-mesh is 2×2 shifted for structures and 3×3 shifted for energies, which are extrapolated from a Gaussian smearing of 0.2 eV. Each energy had a search for lower electronic states. rev-vdW-DF2's also tested for a magnet, and the other methods have spin only where it found one. In a bond or a structure the slab's atoms are marked (s) and the layer's (l), and z is from the slab's highest atom under the layer alone. Atoms count as bonded within 1.22 times the sum of their covalent radii plus 0.1 Å, and hollows of different stacking aren't told apart. Wavenumbers are with the slab held still, so by the reduced mass the stretch of a bond to one of its atoms is too low, by up to about half where that atom is much the lighter. The layer is held still too, so the stretch of a heavy atom's bond to one of its light atoms can be several times too low. The layer's copies are spectators, and whatever the equation names is added to them. Every structure has that same count, which stay whole on the slab but are arranged anew, and its energy is taken against the layer alone, as its own search arranged it, which needn't be the lowest way. What is added can squeeze the spectators into the rest of a small cell, which can cost more than on a wide face at this coverage. Only a metal atom that is added, bare or in a complex, may bond to spectators, and not if one of its ligands is their like. Any other bond to one counts as another species, and so as another step. Whether such a layer would form, or last at a process's temperature, isn't tested here. Each reactant and product is at its lowest found, in a cell of its own with the whole layer.", "the_layer_alone_in_rev-vdW-DF2": {"copies_by_their_bonds": {"N to 2 Al and 1 Sc": 6, "N to 3 Al and 1 Sc": 5, "N to 3 Al and 2 Sc": 1}, "copies_under_a_slab_atom": 5, "it_rebuilds_the_face": "It moves atoms of the slab by up to about 1.2 Å."}, "search": "The learned potential PET-MAD began 32 scans, tried tops in 128 further arrangements of the spectators, and refined the lowest. Another search began from a low pose of Sc(cyclo[CCHCHCHCH])* that DFT had relaxed. DFT tried only the lowest few paths, and a lower one may exist. Moves between sites, of the spectators too, are taken to be faster than the step.", "known_errors": ["Against 15 barriers of small molecules on Ru, Rh, Ir and NiAl, derived from measurements (three are those of functionals that match molecular beams, one of them RPBE), the mean absolute error was 0.41 eV (46% of the mean size) in rev-vdW-DF2, 0.50 (55%) in r²SCAN+rVV10, 0.35 (39%) in optB88-vdW and 0.16 (18%) in RPBE. On average rev-vdW-DF2 put the 7 from the gas 0.56 eV (77%) too low, the 5 splittings on the surface 0.29 eV (31%) too low and the 3 recombinations 0.28 eV (22%) too high. In rev-vdW-DF2, 29 differences between them of over 0.2 eV (0.87 on average) were 58% off, and 86% had the right sign. So rev-vdW-DF2 missed our pass mark (0.2 eV and 25%, with differences under 50% off and 85% right in sign). RPBE met it. Trends between faces are barely tested. No measured case had a halogen, a precursor or a large ligand, or was on Mo or a silicide.", "In all 26 whole reactions that were checked against tabulated enthalpies (of metal halides, carbonyls and RuO₄), all four methods put the way from the gaseous precursor to the film too far uphill, by a mean 1.6 to 1.9 eV a molecule (47% to 57% of the mean size). Their spread doesn't show this error, and how it's shared among the steps is unknown.", "That check is of clean faces. Among spectators only two values were checked, water's binding among O on Ru and CO's barrier to burning among O on Rh (with 0.44 of a layer, against the measured 0.5), and the mean absolute error was 0.18 eV (20% of the mean size) in rev-vdW-DF2, 0.33 (37%) in r²SCAN+rVV10, 0.18 (21%) in optB88-vdW and 0.27 (30%) in RPBE. These are too few for a pass.", "A lower arrangement may exist. A fragment that is no step's reactant has seldom had such a start.", "Of 161 random states and tops on covered faces, a search twice as long from another seed found one lower by over 0.1 eV for 29 (18%), by 1.12 eV at most, and only a higher one for 25. It found one for 1 of the 2 that had none.", "In 14 random cases with no spin in the narrower cells, VASP's r²SCAN+rVV10 gave the saddles' heights over their two ends within 0.008 eV of this program's on average (1.0% of their mean size), and 0.04 eV at worst."], "outcome": "The top is a saddle that was converged on DFT's forces, with a negative curvature along its mode. DFT relaxations from its two sides gave the structures before and after it. Those could stop at 0.05 eV/Å, so either may be a shelf and no true minimum.", "top_above_the_reactants_eV": {"covered": {"rev-vdW-DF2": 1.25, "r²SCAN+rVV10": 1.19, "optB88-vdW": 1.2, "RPBE": 1.39, "range": "0.20 eV, 16% of their mean size (0.06 eV without RPBE)"}, "clean": {"rev-vdW-DF2": 1.77, "r²SCAN+rVV10": 2.02, "optB88-vdW": 1.75, "RPBE": 1.96}}, "top_above_the_products_eV": {"covered": {"rev-vdW-DF2": 1.4, "r²SCAN+rVV10": 1.39, "optB88-vdW": 1.31, "RPBE": 0.89, "range": "0.51 eV, 41% of their mean size (0.09 eV without RPBE)"}, "clean": {"rev-vdW-DF2": 0.57, "r²SCAN+rVV10": 0.68, "optB88-vdW": 0.54, "RPBE": 0.6}}, "reaction_energy_eV": {"covered": {"rev-vdW-DF2": -0.15, "r²SCAN+rVV10": -0.2, "optB88-vdW": -0.12, "RPBE": 0.5, "range": "0.70 eV, 289% of their mean size (0.08 eV without RPBE)", "signs": "differ, but only by RPBE's"}, "clean": {"rev-vdW-DF2": 1.2, "r²SCAN+rVV10": 1.34, "optB88-vdW": 1.21, "RPBE": 1.36}}, "rise_of_the_top_from_the_clean_face_eV": {"rev-vdW-DF2": -2.32, "r²SCAN+rVV10": -2.63, "optB88-vdW": -2.25, "RPBE": -2.57, "range": "0.38 eV, 16% of their mean size (0.38 eV without RPBE)", "signs": "agree"}, "rates": {"about": "By transition-state theory, at kT/h over the highest in free energy of the top and the two sides, with no tunnelling, diffusion or count of equivalent paths. Where two fragments meet, a constant is per site, and is to be multiplied by both coverages. The adsorbate's atoms vibrate harmonically on a rigid slab, with imaginary modes and those under 50 cm⁻¹ raised to that, which understates the entropy of what is loosely bound. They leave out the layer's own vibrations and the entropy of its arrangements.", "°C": [200, 300, 400], "forward": {"rev-vdW-DF2_zero_point_change_to_the_top_eV": -0.05, "rev-vdW-DF2_prefactor_over_the_top_at_300_°C_per_s": "5.9e+12", "log10_rate_constant_per_s": {"rev-vdW-DF2": [0.0, 2.2, 3.8], "r²SCAN+rVV10": [0.6, 2.7, 4.2], "optB88-vdW": [0.5, 2.7, 4.2], "RPBE": [-1.5, 1.0, 2.8], "range": [2.1, 1.7, 1.4], "range_without_RPBE": [0.6, 0.5, 0.4]}}, "backward": {"rev-vdW-DF2_zero_point_change_to_the_top_eV": -0.06, "rev-vdW-DF2_prefactor_over_the_top_at_300_°C_per_s": "1.6e+13", "log10_rate_constant_per_s": {"rev-vdW-DF2": [-1.2, 1.4, 3.2], "r²SCAN+rVV10": [-1.0, 1.5, 3.3], "optB88-vdW": [-0.2, 2.2, 3.9], "RPBE": [4.3, 5.9, 7.0], "range": [5.5, 4.5, 3.8], "range_without_RPBE": [1.0, 0.8, 0.7]}}}, "in_rev-vdW-DF2": {"apart": {"Sc(cyclo[CCHCHCHCH])*": "Sc to 3 Al and 1 Sc; C to 1 Al; Sc to a spectator's N (×2)", "Sc*": "Sc to 3 Al; Sc to a spectator's N (×3)", "cyclo[CCHCHCHCH]*": "C to 1 Al and 1 Sc (×2); C to 1 Sc (×3)"}, "along_the_path": {"before": {"eV_against_the_top_on_the_structures_mesh": -0.94, "parting_Sc1–C7_Å": 2.54, "bonded": "Sc to 2 Al and 1 Sc; C to 1 Al and 1 Sc; Sc to a spectator's N (×2)"}, "top": {"eV_against_the_top_on_the_structures_mesh": 0.0, "parting_Sc1–C7_Å": 2.63, "bonded": "Sc to 3 Al and 1 Sc; C to 1 Al and 1 Sc; C to 1 Al; Sc to a spectator's N (×2)"}, "after": {"eV_against_the_top_on_the_structures_mesh": -0.34, "parting_Sc1–C7_Å": 4.71, "bonded": "Sc to 2 Al and 1 Sc; C to 1 Al and 1 Sc; C to 1 Al; Sc to a spectator's N (×3)"}}, "at_the_top": {"bonds_to_the_slab_Å": {"Sc1–Sc(s)": [2.96], "Sc1–Al(s)": [3.05, 3.19, 3.41], "C2–Al(s)": [2.06], "C2–Sc(s)": [2.78], "C3–Al(s)": [2.21]}, "own_bonds_Å": {"C2–C3": 1.47, "C3–C5": 1.42, "Sc1–C7": 2.63, "C5–C7": 1.42, "C2–C9": 1.42, "C7–C9": 1.43}, "bader_charge_e": "not given, as its basins were doubtful", "work_function_eV": {"the_layer_alone": 4.42, "with_it": 3.11}, "wavenumbers_cm-1": "44 81 91 175 182 224 297 323 372 602 641 698 768 819 829 838 851 992 999 1038 1079 1164 1265 1319 1361 1400 2992 3024 3077 3102", "to_the_nearest_spectators_Å": ["Sc1–N(l) 1.92", "Sc1–N(l) 1.96", "H4–N(l) 2.70"], "structure_Å": "Sc1 0.00 0.00 1.26; C2 1.84 3.53 1.54; C3 2.82 2.51 1.95; H4 3.91 2.63 1.86; C5 2.20 1.57 2.81; H6 2.71 0.76 3.33; C7 0.82 1.89 2.90; H8 0.12 1.47 3.63; C9 0.62 3.09 2.15; H10 -0.34 3.59 2.02; Sc(s) 0.25 1.19 -1.44; Al(s) 2.96 1.26 0.13; Al(s) -1.68 -1.41 -0.87; Al(s) 1.64 -1.24 -1.19; Sc(s) 2.89 5.83 0.40; Al(s) 1.28 3.67 -0.44; N(l) 1.43 0.24 0.00; N(l) -1.35 0.36 -0.12; N(l) 5.73 2.97 -0.11"}}, "doubts": ["Some of these results are doubtful; see the notes after them."], "notes_on_the_results": {"doubts": ["Sc(cyclo[CCHCHCHCH])*, with the layer, moves an atom of the slab by about 1.52 Å, so it doesn't simply lie on the face as that was cut.", "Sc*, with the layer, moves an atom of the slab by about 1.15 Å, so it doesn't simply lie on the face as that was cut.", "cyclo[CCHCHCHCH]*, with the layer, moves an atom of the slab by about 1.46 Å, so it doesn't simply lie on the face as that was cut.", "On a rigid slab the saddle has no imaginary mode, so its lowest one is left out of the rates.", "The top, with the layer, moves an atom of the slab by about 1.72 Å, so it doesn't simply lie on the face as that was cut.", "The clean face's top had the program's warning on its electronic state: unconfirmed state."]}, "run_times": ["a search for a fragment's layers with the learned potential PET-MAD (84 atoms): 2,096 s on 16 vCPUs (AMD EPYC).", "anneals by molecular dynamics, and relaxations with a learned potential, and not DFT (76 atoms): 122 s on one shared H100.", "relaxations with a learned potential, and not DFT (76 atoms): 2 s on one shared H100.", "rev-vdW-DF2 relaxation of a slab in our DFT code, 5 runs (76 atoms): 57 to 109 s each on 16 vCPUs (AMD EPYC, Intel Xeon).", "rev-vdW-DF2 single point on a slab in our DFT code, with a search for lower electronic states, 4 runs (76 to 86 atoms): 39 to 422 s each on 16 vCPUs (AMD EPYC, Intel Xeon).", "a search for a fragment's poses with the learned potential PET-MAD (74 atoms): 688 s on 16 vCPUs (AMD EPYC).", "a search for a step's saddles with the learned potential PET-MAD, 3 runs (74 to 86 atoms): 2,030 to 3,089 s each on 16 vCPUs (AMD EPYC, Intel Xeon).", "a search for a fragment's poses among spectators with the learned potential PET-MAD (86 atoms): 591 s on 16 vCPUs (Intel Xeon).", "rev-vdW-DF2 search for a saddle and its ends in our DFT code, with the learned potential PET-MAD choosing the steps, 2 runs (86 atoms): 441 to 909 s each on 16 vCPUs (AMD EPYC, Intel Xeon).", "r²SCAN+rVV10 single point on a slab in our DFT code, with a search for lower electronic states, 2 runs (76 to 86 atoms): 71 to 128 s each on 16 vCPUs (AMD EPYC, Intel Xeon).", "optB88-vdW single point on a slab in our DFT code, with a search for lower electronic states, 2 runs (76 to 86 atoms): 36 to 38 s each on 16 vCPUs (AMD EPYC, Intel Xeon).", "RPBE single point on a slab in our DFT code, with a search for lower electronic states, 2 runs (76 to 86 atoms): 25 to 27 s each on 16 vCPUs (AMD EPYC).", "rev-vdW-DF2 force constants of an adsorbate by finite differences in our DFT code, 2 runs (86 atoms): 268 to 429 s each on 16 vCPUs (AMD EPYC, Intel Xeon)."]}